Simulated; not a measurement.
{"formula": "TiV2C3", "space_group": "C2/m", "property": "orbital make-up of the electronic states", "method": {"name": "r²SCAN, with Löwdin's projections of the states", "program": "our DFT code", "known_error": "In our tests on 61 crystals, our DFT code and VASP agreed within 0.05 eV on a centre and 1 point on a share nine times in ten, but another choice of orbitals often changes a share by 10 to 60% of itself, and typically moves a centre by 0.1 eV, or by 0.3 for an early metal's d and 0.7 for a metal's p."}, "notes": ["Our DFT code projects the states on free atoms' orbitals, made orthogonal by Löwdin's method, and our own script averages over energy, so counts and shares are approximate.", "A shell's centre is the mean energy of the middle 80% of its filled states, over all its element's atoms, and its marks are the means around their 10% and 90% points. Its count includes its share of the bonds, so a formally empty shell has one too.", "Energies are from the Fermi level, and states are counted down to −17 eV. A shell may have gaps between its marks, so its centre is a mean and needn't be a level. Weight in a distant band can pull a mark far out, and the centre too.", "Densities of states are of both spins, and are converged to about 5%, except beside narrow peaks and in dips. Those at the Fermi level are averaged over about 0.1 eV, so beside a steep edge they take in its tail.", "The rest of the states lies in shells that aren't named, such as most elements' outer s, or in no orbital, as between the atoms. Most metals' empty p shells aren't projected on, so their neighbours' counts and shares take in part of that weight."], "structure": {"cell": {"a": 5.143, "b": 8.907, "c": 5.15, "beta": 109.42}, "sites": [["Ti", "4g", 0, 0.3332, 0], ["V", "2a", 0, 0, 0], ["V", "2d", 0, 0.5, 0.5], ["V", "4h", 0, 0.168, 0.5], ["C", "4i", 0.2438, 0, 0.742], ["C", "8j", 0.25, 0.1649, 0.2554]], "relaxed_in": "r²SCAN", "starting_structure": "a calculated one from the Alexandria database"}, "values": {"filled_shells": {"Ti 3d": {"electrons_per_atom": 2.8, "centre_eV": null, "lower_mark_eV": null, "upper_mark_eV": -1.4}, "V 3d": {"electrons_per_atom": 3.7, "centre_eV": -3.68, "lower_mark_eV": null, "upper_mark_eV": -0.6}, "C 2p": {"electrons_per_atom": 3.3, "centre_eV": -4.22, "lower_mark_eV": -6.1, "upper_mark_eV": -2.0}}, "states_at_the_fermi_level_per_eV_per_atom": 0.46, "mean_states_per_eV_per_atom_in_ranges_from_the_fermi_level": {"−1.5 to 0 eV": 0.25, "−0.3 to 0 eV": 0.37, "0 to 0.3 eV": 0.48, "0 to 1.5 eV": 0.79}, "shares_at_the_fermi_level_percent": {"V 3d": 69, "C 2p": 16, "Ti 3d": 12, "the rest": 2}, "states_at_the_fermi_level_per_eV_per_atom_of_its_element": {"Ti 3d": 0.33, "V 3d": 0.95, "C 2p": 0.15}}, "ground_state": {"method": "r²SCAN", "program": "our DFT code", "energy_above_hull_meV_per_atom": 44, "magnetic_order": "none"}, "notes_on_the_results": {"notes": ["Part of Ti 3d lies far down, among the s bands, which pull its lower mark down to −9.5 eV, and can pull its centre too, which comes out at −4.05 eV, so neither is given as a value.", "Part of V 3d lies far down, among the s bands, which pull its lower mark down to −8.2 eV, so that isn't given as a value.", "Within 1.5 eV of the Fermi level the density of states, per eV and atom and averaged over about 0.1 eV, is highest (1.33) at +1.35 eV. Within 1.5 eV of the Fermi level it is lowest (0.13) at −1.35 eV."]}, "run_times": {"this_property": ["Our DFT code, r²SCAN single point with density of states (12 atoms, 8×8×8 k-mesh, 3,584-point k-mesh for the density of states): 42 s on 16 vCPUs (AMD EPYC)."]}}